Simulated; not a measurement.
{"formula": "DyMn6Ge6", "space_group": "P6/mmm", "property": "plasma frequency and Fermi velocity", "method": {"name": "r²SCAN", "program": "Our DFT code and BoltzTraP2 26.3.1", "known_error": "In our tests on 28 metals, its plasma frequencies missed the measured ones by 13% in the median and were mostly too high, most of all in the magnets Fe and FeSn, at 1.7 and 2.6 times the measured."}, "notes": ["BoltzTraP2 interpolated the bands from 325 irreducible k-points. The sums over the Fermi surface are at 300 K, without spin–orbit coupling. The plasma frequency is Drude's, unscreened. All electrons are taken to have one mean free path λ, which isn't calculated. Correlations that make electrons heavier are left out.", "These are the figures of the magnetic order that is given, and can change much with that order.", "The remaining notes are on the crystal's structure and ground state.", "Dy is calculated as trivalent, with its 4f electrons held in the core, so their moment and levels are left out. Its PAW file is pslibrary's, regenerated with an added f projector that was set by agreement with VASP.", "r²SCAN can give a metal moments that are too large, or that the real one lacks, and can choose the wrong order."], "values": {"plasma_frequency_eV": 2.05, "rms_fermi_velocity_1e5_m_per_s": 3.2, "resistivity_times_mean_free_path_1e-16_ohm_m2": 39.0, "lowest_plasma_frequency_eV": 1.25, "highest_plasma_frequency_eV": 2.35, "resistivity_times_mean_free_path_along_best_axis_1e-16_ohm_m2": 30.3, "resistivity_times_mean_free_path_along_worst_axis_1e-16_ohm_m2": 91.7}, "structure": {"cell": {"a": 5.178, "c": 8.139}, "sites": [["Dy", "1a", 0, 0, 0], ["Mn", "6i", 0.5, 0, 0.2515], ["Ge", "2c", "1/3", "2/3", 0], ["Ge", "2d", "1/3", "2/3", 0.5], ["Ge", "2e", 0, 0, 0.3444]], "relaxed_in": "r²SCAN", "starting_structure": "a measured one from the Crystallography Open Database"}, "ground_state": {"method": "r²SCAN", "program": "our DFT code", "energy_above_hull_meV_per_atom": 30, "magnetic_order_without_4f_moments": "antiferromagnetic"}, "notes_on_the_results": {"notes": ["The plasma frequency is 2.35 eV in the ab plane and 1.25 along c, with a root mean square of 2.05. On their own k-mesh, these sums have 0.23 states per eV and atom at the Fermi level.", "The resistivity times λ is 30.3 × 10⁻¹⁶ Ω m² in the ab plane and 91.7 along c, with a harmonic mean of 39.0."]}, "run_times": {"this_property": ["Our DFT code, r²SCAN single point with band energies, 7 runs (26 atoms, 300 k-points, spin-polarised): from 37 s (bands at 24 k-points) to 3.8 min (bands at 320 k-points) on 16 vCPUs, summing to 16 min.", "BoltzTraP2, band interpolation and Boltzmann transport, 4 runs (26 atoms): from 3 s (20 bands, 24 irreducible k-points) to 6 s (20 bands, 325 irreducible k-points) on 4 vCPUs (AMD EPYC), summing to 17 s.", "Together these used 4.3 vCPU-hours."]}}